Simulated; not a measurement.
{"material": "monolayer GeSe on TiN(110)", "family": "contacts to monolayer semiconductors", "design": {"channel": "GeSe", "contact": "TiN", "face": "(110)"}, "system": "monolayer GeSe on TiN(110)", "channel": "GeSe", "contact": "TiN", "contact_structure": "rock salt", "contact_face": "(110)", "method": "One unstrained sheet on a slab of the contact, relaxed in r²SCAN+rVV10 by our DFT code, with 0.1 eV of Gaussian smearing, from a structure that the learned potential PET-MAD had chosen and relaxed. The Fermi level and the electrostatic potential are from r²SCAN+rVV10 single points in our DFT code. The work of separation is from r²SCAN+rVV10 single points on the whole and its two parts, in our DFT code. The free sheet's HSE06 band edges, from our DFT code, with corrections for spin–orbit coupling and the k-mesh from r²SCAN+rVV10 in VASP 6.6.1 (our patched build), are placed by the electrostatic potential at the sheet's innermost atoms. The values are the cells' weighted mean.", "check_against_measurements": {"summary": "Against published spectra of 18 monolayers on clean conductors (such as those of Bruix et al.), hole barriers were 0.20 eV off (root mean square, and 0.64 at worst), and the change from one channel to another 0.13 eV off, while three monolayer transistors' electron barriers (Xing et al. and Liu et al.) were 0.16 to 0.63 eV under the calculated ones. The change from one contact to another is much less sure: in those spectra it was 0.23 eV off, no better than predicting no change (0.20), and in devices, mostly of thicker flakes that were calculated as one sheet, it was 0.34 eV off against 0.42, a gain that rests on one laboratory's series, with only 5 of 14 large calculated changes measured at half their size or more. One more measured contact gave no result, as its relaxation didn't settle. A later comparison, with one spectrum each of MoSSe, WSSe, PtTe₂, phosphorene, arsenene and PbI₂ (such as that of Sakano et al.), was worse: their hole barriers were 0.38 eV off (0.73 for phosphorene), and a change of channel 0.41 eV, against 0.73 for predicting none. Beyond those, only the dichalcogenides of Mo and W, PtSe₂, InSe and GaSe were compared. The other properties, the metallic compounds and most of the other contacts weren't.", "properties": {"electron barrier": {"bar": "missed, with an error of 0.23 eV in a change of contact in spectra, against 0.20 for predicting no change, though it met the bar in devices and, over all the spectra, for a change of channel", "least_change_taken_as_resolved": "0.45 eV"}, "hole barrier": {"bar": "missed, with an error of 0.23 eV in a change of contact in spectra, against 0.20 for predicting no change, though it met the bar in devices and, over all the spectra, for a change of channel", "least_change_taken_as_resolved": "0.45 eV"}}, "failed": {"a barrier's change between two contacts, against spectra": "an error in a change of 0.23 eV, against a bar of 0.40 and 0.20 for predicting no change, though it beat that against devices"}}, "limits": "This is an ideal, clean and static contact to an undoped sheet, unlike a metal that is evaporated straight onto one. The free sheet's edges are moved rigidly, which leaves out the contact's screening of the gap and the mixing of their states. Barriers read from transistors can be far lower. Only pure Fe, Co and Ni have spin, and no charge density wave is looked for, though a contact's free top layer can relax into one. The sheet can shift one thin slab's work function by up to about 0.3 eV.", "caution": "Some of these results are doubtful; see the notes after them.", "definitions": "The electron barrier is the sheet's conduction edge less the Fermi level, and the hole barrier the Fermi level less its valence edge. The spacing is between the two facing planes of atoms. Each element of the sheet's lower face counts as a plane of its own, and the spacing is to the mean height of whichever lies lower. The work of separation parts the two without letting either relax.", "free_sheet": {"structure": "puckered", "lattice_A": [3.768, 4.628], "ionisation_energy_eV": 5.114, "electron_affinity_eV": 3.244}, "values": {"electron_barrier_eV": 0.915, "hole_barrier_eV": 0.955, "work_function_of_slab_underside_eV": 3.06, "vacuum_level_change_on_adding_sheet_eV": 1.181, "rigid_work_of_separation_J_per_m2": 2.97, "spacing_between_outer_planes_A": 2.0}, "cells": [{"contact_thickness": "6 planes", "contact_strains": [0.0276, -0.0396], "area_A2": 87.2, "weight": 0.5, "values": {"electron_barrier_eV": 0.925, "hole_barrier_eV": 0.945, "work_function_of_slab_underside_eV": 3.02, "vacuum_level_change_on_adding_sheet_eV": 1.223, "rigid_work_of_separation_J_per_m2": 2.937, "spacing_between_outer_planes_A": 2.006}, "largest_force_eV_per_A": 0.033, "structure_from_learned_potential": {"cell_A": [[-7.537, 4.628, 0.0], [-3.768, -9.256, 0.0], [0.0, 0.0, 26.759]], "symbols": ["Ge", "Ge", "Se", "Se", "Ge", "Ge", "Se", "Se", "Ge", "Ge", "Se", "Se", "Ge", "Ge", "Se", "Se", "Ge", "Ge", "Se", "Se", "Ti", "Ti", "Ti", "Ti", "Ti", "Ti", "Ti", "N", "N", "N", "N", "N", "N", "N", "Ti", "Ti", "Ti", "Ti", "Ti", "Ti", "Ti", "N", "N", "N", "N", "N", "N", "N", "Ti", "Ti", "Ti", "Ti", "Ti", "Ti", "Ti", "N", "N", "N", "N", "N", "N", "N", "Ti", "Ti", "Ti", "Ti", "Ti", "Ti", "Ti", "N", "N", "N", "N", "N", "N", "N", "Ti", "Ti", "Ti", "Ti", "Ti", "Ti", "Ti", "N", "N", "N", "N", "N", "N", "N", "Ti", "Ti", "Ti", "Ti", "Ti", "Ti", "Ti", "N", "N", "N", "N", "N", "N", "N"], "positions_A": [[-14.014, -8.146, 16.567], [-12.667, -5.845, 19.396], [-14.546, -7.563, 18.88], [-12.788, -5.032, 16.668], [-14.442, -3.058, 16.686], [-12.674, -1.091, 19.278], [-14.541, -2.842, 19.157], [-12.428, -1.101, 16.686], [-10.518, -6.788, 16.422], [-8.958, -5.817, 19.759], [-10.888, -7.444, 19.572], [-8.872, -5.143, 17.387], [-10.692, -3.057, 16.775], [-8.729, -1.114, 19.361], [-10.768, -2.856, 19.228], [-8.8, -0.885, 16.769], [-6.761, -3.268, 15.857], [-5.092, -1.149, 19.229], [-6.877, -2.728, 19.42], [-5.551, 0.168, 16.642], [-0.071, 0.101, 14.433], [-4.784, 1.216, 14.416], [-2.18, -1.933, 14.476], [-7.054, -0.615, 14.564], [-4.315, -4.05, 14.481], [-9.165, -2.516, 14.482], [-6.397, -6.013, 14.481], [-5.672, -2.347, 14.438], [-2.96, -5.609, 14.348], [-7.78, -4.279, 14.457], [-5.108, -7.614, 14.354], [-6.189, 2.945, 14.533], [-3.492, -0.367, 14.356], [-8.312, 1.002, 14.411], [-4.028, -6.605, 13.01], [-8.87, -5.282, 13.147], [-2.429, 0.645, 13.001], [-7.259, 1.995, 13.062], [-4.618, -1.363, 13.076], [-9.406, 0.033, 13.046], [-6.738, -3.317, 12.978], [-5.926, 0.314, 13.033], [-3.24, -2.976, 13.047], [-8.075, -1.635, 13.025], [-5.388, -4.978, 13.017], [-10.206, -3.62, 13.038], [-3.764, 2.315, 13.025], [-1.069, -0.988, 13.035], [-4.307, -3.967, 11.512], [-9.152, -2.644, 11.512], [-6.46, -5.95, 11.512], [0.0, 0.0, 11.512], [-4.845, 1.322, 11.512], [-2.153, -1.983, 11.512], [-6.998, -0.661, 11.512], [-6.191, 2.975, 11.478], [-3.499, -0.331, 11.478], [-8.344, 0.992, 11.478], [-5.652, -2.314, 11.478], [-2.961, -5.62, 11.478], [-7.806, -4.297, 11.478], [-5.114, -7.603, 11.478], [-4.576, -1.322, 9.96], [-1.884, -4.628, 9.96], [-6.729, -3.306, 9.96], [-4.037, -6.611, 9.96], [-8.882, -5.289, 9.96], [-2.422, 0.661, 9.96], [-7.268, 1.983, 9.96], [-10.228, -3.636, 9.997], [-3.768, 2.314, 9.997], [-1.077, -0.992, 9.997], [-5.922, 0.331, 9.997], [-3.23, -2.975, 9.997], [-8.075, -1.653, 9.997], [-5.383, -4.958, 9.997], [-4.845, 1.322, 8.405], [-2.153, -1.983, 8.405], [-6.998, -0.661, 8.405], [-4.307, -3.967, 8.405], [-9.152, -2.644, 8.405], [-6.46, -5.95, 8.405], [-7.537, 4.628, 8.405], [-2.961, -5.62, 8.457], [-7.806, -4.297, 8.457], [-5.114, -7.603, 8.457], [-6.191, 2.975, 8.457], [-3.499, -0.331, 8.457], [-8.344, 0.992, 8.457], [-5.652, -2.314, 8.457], [-8.882, -5.289, 7.147], [-2.422, 0.661, 7.147], [-7.268, 1.983, 7.147], [-4.576, -1.322, 7.147], [-9.421, 0.0, 7.147], [-6.729, -3.306, 7.147], [-4.037, -6.611, 7.147], [-3.23, -2.975, 7.0], [-8.075, -1.653, 7.0], [-5.383, -4.958, 7.0], [-10.228, -3.636, 7.0], [-3.768, 2.314, 7.0], [-1.077, -0.992, 7.0], [-5.922, 0.331, 7.0]]}, "structure_after_dft": {"cell_A": [[-7.537, 4.628, 0.0], [-3.768, -9.256, 0.0], [0.0, 0.0, 26.759]], "symbols": ["Ge", "Ge", "Se", "Se", "Ge", "Ge", "Se", "Se", "Ge", "Ge", "Se", "Se", "Ge", "Ge", "Se", "Se", "Ge", "Ge", "Se", "Se", "Ti", "Ti", "Ti", "Ti", "Ti", "Ti", "Ti", "N", "N", "N", "N", "N", "N", "N", "Ti", "Ti", "Ti", "Ti", "Ti", "Ti", "Ti", "N", "N", "N", "N", "N", "N", "N", "Ti", "Ti", "Ti", "Ti", "Ti", "Ti", "Ti", "N", "N", "N", "N", "N", "N", "N", "Ti", "Ti", "Ti", "Ti", "Ti", "Ti", "Ti", "N", "N", "N", "N", "N", "N", "N", "Ti", "Ti", "Ti", "Ti", "Ti", "Ti", "Ti", "N", "N", "N", "N", "N", "N", "N", "Ti", "Ti", "Ti", "Ti", "Ti", "Ti", "Ti", "N", "N", "N", "N", "N", "N", "N"], "positions_A": [[-14.046, -8.126, 16.566], [-12.666, -5.852, 19.39], [-14.563, -7.519, 18.872], [-12.811, -5.069, 16.654], [-14.434, -3.115, 16.599], [-12.745, -1.018, 19.168], [-14.566, -2.845, 19.043], [-12.414, -1.051, 16.624], [-10.511, -6.762, 16.372], [-8.962, -5.843, 19.735], [-10.909, -7.492, 19.609], [-8.918, -5.084, 17.381], [-10.57, -3.096, 16.781], [-8.75, -1.002, 19.354], [-10.838, -2.767, 19.189], [-8.796, -0.797, 16.8], [-6.766, -3.214, 15.863], [-5.142, -1.066, 19.181], [-6.912, -2.658, 19.367], [-5.566, 0.125, 16.656], [-0.092, 0.12, 14.41], [-4.769, 1.189, 14.408], [-2.177, -1.938, 14.447], [-7.024, -0.593, 14.519], [-4.31, -4.069, 14.454], [-9.201, -2.507, 14.451], [-6.366, -6.044, 14.459], [-5.676, -2.367, 14.428], [-2.958, -5.604, 14.347], [-7.764, -4.266, 14.468], [-5.117, -7.606, 14.357], [-6.187, 2.958, 14.528], [-3.496, -0.361, 14.354], [-8.312, 1.021, 14.394], [-4.024, -6.607, 12.996], [-8.866, -5.263, 13.169], [-2.425, 0.64, 12.979], [-7.274, 1.996, 13.053], [-4.605, -1.368, 13.086], [-9.405, 0.029, 13.036], [-6.745, -3.303, 12.963], [-5.93, 0.312, 13.018], [-3.243, -2.98, 13.038], [-8.072, -1.631, 13.029], [-5.396, -4.972, 13.007], [-10.207, -3.622, 13.036], [-3.772, 2.318, 13.035], [-1.067, -0.994, 13.023], [-4.307, -3.967, 11.531], [-9.152, -2.644, 11.531], [-6.46, -5.95, 11.531], [0.0, 0.0, 11.531], [-4.845, 1.322, 11.531], [-2.153, -1.983, 11.531], [-6.998, -0.661, 11.531], [-6.191, 2.975, 11.483], [-3.499, -0.331, 11.483], [-8.344, 0.992, 11.483], [-5.652, -2.314, 11.483], [-2.961, -5.62, 11.483], [-7.806, -4.297, 11.483], [-5.114, -7.603, 11.483], [-4.576, -1.322, 9.976], [-1.884, -4.628, 9.976], [-6.729, -3.306, 9.976], [-4.037, -6.611, 9.976], [-8.882, -5.289, 9.976], [-2.422, 0.661, 9.976], [-7.268, 1.983, 9.976], [-10.228, -3.636, 10.005], [-3.768, 2.314, 10.005], [-1.077, -0.992, 10.005], [-5.922, 0.331, 10.005], [-3.23, -2.975, 10.005], [-8.075, -1.653, 10.005], [-5.383, -4.958, 10.005], [-4.845, 1.322, 8.399], [-2.153, -1.983, 8.399], [-6.998, -0.661, 8.399], [-4.307, -3.967, 8.399], [-9.152, -2.644, 8.399], [-6.46, -5.95, 8.399], [-7.537, 4.628, 8.399], [-2.961, -5.62, 8.474], [-7.806, -4.297, 8.474], [-5.114, -7.603, 8.474], [-6.191, 2.975, 8.474], [-3.499, -0.331, 8.474], [-8.344, 0.992, 8.474], [-5.652, -2.314, 8.474], [-8.882, -5.289, 7.151], [-2.422, 0.661, 7.151], [-7.268, 1.983, 7.151], [-4.576, -1.322, 7.151], [-9.421, 0.0, 7.151], [-6.729, -3.306, 7.151], [-4.037, -6.611, 7.151], [-3.23, -2.975, 7.023], [-8.075, -1.653, 7.023], [-5.383, -4.958, 7.023], [-10.228, -3.636, 7.023], [-3.768, 2.314, 7.023], [-1.077, -0.992, 7.023], [-5.922, 0.331, 7.023]]}}, {"contact_thickness": "7 planes", "contact_strains": [0.0276, -0.0396], "area_A2": 87.2, "weight": 0.5, "values": {"electron_barrier_eV": 0.906, "hole_barrier_eV": 0.964, "work_function_of_slab_underside_eV": 3.1, "vacuum_level_change_on_adding_sheet_eV": 1.139, "rigid_work_of_separation_J_per_m2": 3.003, "spacing_between_outer_planes_A": 1.995}, "largest_force_eV_per_A": 0.024, "structure_from_learned_potential": {"cell_A": [[-7.537, 4.628, 0.0], [-3.768, -9.256, 0.0], [0.0, 0.0, 28.356]], "symbols": ["Ge", "Ge", "Se", "Se", "Ge", "Ge", "Se", "Se", "Ge", "Ge", "Se", "Se", "Ge", "Ge", "Se", "Se", "Ge", "Ge", "Se", "Se", "Ti", "Ti", "Ti", "Ti", "Ti", "Ti", "Ti", "N", "N", "N", "N", "N", "N", "N", "Ti", "Ti", "Ti", "Ti", "Ti", "Ti", "Ti", "N", "N", "N", "N", "N", "N", "N", "Ti", "Ti", "Ti", "Ti", "Ti", "Ti", "Ti", "N", "N", "N", "N", "N", "N", "N", "Ti", "Ti", "Ti", "Ti", "Ti", "Ti", "Ti", "N", "N", "N", "N", "N", "N", "N", "Ti", "Ti", "Ti", "Ti", "Ti", "Ti", "Ti", "N", "N", "N", "N", "N", "N", "N", "Ti", "Ti", "Ti", "Ti", "Ti", "Ti", "Ti", "N", "N", "N", "N", "N", "N", "N", "Ti", "Ti", "Ti", "Ti", "Ti", "Ti", "Ti", "N", "N", "N", "N", "N", "N", "N"], "positions_A": [[-13.943, -8.499, 18.161], [-12.177, -6.344, 20.737], [-14.008, -8.125, 20.633], [-11.827, -6.305, 18.192], [-13.762, -3.936, 17.386], [-12.093, -1.862, 20.849], [-13.884, -3.417, 21.105], [-12.503, -0.477, 18.18], [-9.973, -8.579, 18.36], [-8.198, -6.439, 20.904], [-10.27, -8.125, 20.757], [-8.185, -6.263, 18.272], [-9.822, -4.389, 18.136], [-8.371, -1.928, 20.911], [-10.241, -3.635, 20.448], [-8.512, -1.177, 18.172], [-6.199, -2.832, 17.923], [-4.677, -1.932, 21.356], [-6.593, -3.539, 21.086], [-4.564, -1.169, 18.977], [-0.011, -0.077, 15.947], [-4.878, 1.47, 15.989], [-2.069, -2.074, 16.015], [-7.077, -0.56, 15.954], [-4.256, -4.058, 15.905], [-9.171, -2.619, 15.982], [-6.512, -5.903, 16.063], [-5.642, -2.348, 16.06], [-2.954, -5.653, 15.871], [-7.782, -4.277, 15.938], [-5.137, -7.644, 15.981], [-6.191, 2.989, 15.869], [-3.463, -0.314, 16.0], [-8.33, 0.976, 15.882], [-4.08, -6.652, 14.594], [-8.866, -5.253, 14.556], [-2.433, 0.649, 14.497], [-7.256, 1.985, 14.517], [-4.554, -1.308, 14.667], [-9.428, -0.019, 14.515], [-6.72, -3.295, 14.568], [-5.9, 0.347, 14.558], [-3.22, -2.97, 14.542], [-8.07, -1.654, 14.553], [-5.39, -4.978, 14.539], [-10.239, -3.634, 14.555], [-3.77, 2.333, 14.542], [-1.085, -1.02, 14.528], [-4.307, -3.967, 13.03], [-9.152, -2.644, 13.03], [-6.46, -5.95, 13.03], [0.0, 0.0, 13.03], [-4.845, 1.322, 13.03], [-2.153, -1.983, 13.03], [-6.998, -0.661, 13.03], [-6.191, 2.975, 12.992], [-3.499, -0.331, 12.992], [-8.344, 0.992, 12.992], [-5.652, -2.314, 12.992], [-2.961, -5.62, 12.992], [-7.806, -4.297, 12.992], [-5.114, -7.603, 12.992], [-4.576, -1.322, 11.496], [-1.884, -4.628, 11.496], [-6.729, -3.306, 11.496], [-4.037, -6.611, 11.496], [-8.882, -5.289, 11.496], [-2.422, 0.661, 11.496], [-7.268, 1.983, 11.496], [-10.228, -3.636, 11.495], [-3.768, 2.314, 11.495], [-1.077, -0.992, 11.495], [-5.922, 0.331, 11.495], [-3.23, -2.975, 11.495], [-8.075, -1.653, 11.495], [-5.383, -4.958, 11.495], [-4.845, 1.322, 9.961], [-2.153, -1.983, 9.961], [-6.998, -0.661, 9.961], [-4.307, -3.967, 9.961], [-9.152, -2.644, 9.961], [-6.46, -5.95, 9.961], [-7.537, 4.628, 9.961], [-2.961, -5.62, 9.996], [-7.806, -4.297, 9.996], [-5.114, -7.603, 9.996], [-6.191, 2.975, 9.996], [-3.499, -0.331, 9.996], [-8.344, 0.992, 9.996], [-5.652, -2.314, 9.996], [-8.882, -5.289, 8.407], [-2.422, 0.661, 8.407], [-7.268, 1.983, 8.407], [-4.576, -1.322, 8.407], [-9.421, 0.0, 8.407], [-6.729, -3.306, 8.407], [-4.037, -6.611, 8.407], [-3.23, -2.975, 8.458], [-8.075, -1.653, 8.458], [-5.383, -4.958, 8.458], [-10.228, -3.636, 8.458], [-3.768, 2.314, 8.458], [-1.077, -0.992, 8.458], [-5.922, 0.331, 8.458], [-9.152, -2.644, 7.148], [-6.46, -5.95, 7.148], [0.0, 0.0, 7.148], [-4.845, 1.322, 7.148], [-2.153, -1.983, 7.148], [-6.998, -0.661, 7.148], [-4.307, -3.967, 7.148], [-3.499, -0.331, 7.0], [-8.344, 0.992, 7.0], [-5.652, -2.314, 7.0], [-2.961, -5.62, 7.0], [-7.806, -4.297, 7.0], [-5.114, -7.603, 7.0], [-6.191, 2.975, 7.0]]}, "structure_after_dft": {"cell_A": [[-7.537, 4.628, 0.0], [-3.768, -9.256, 0.0], [0.0, 0.0, 28.356]], "symbols": ["Ge", "Ge", "Se", "Se", "Ge", "Ge", "Se", "Se", "Ge", "Ge", "Se", "Se", "Ge", "Ge", "Se", "Se", "Ge", "Ge", "Se", "Se", "Ti", "Ti", "Ti", "Ti", "Ti", "Ti", "Ti", "N", "N", "N", "N", "N", "N", "N", "Ti", "Ti", "Ti", "Ti", "Ti", "Ti", "Ti", "N", "N", "N", "N", "N", "N", "N", "Ti", "Ti", "Ti", "Ti", "Ti", "Ti", "Ti", "N", "N", "N", "N", "N", "N", "N", "Ti", "Ti", "Ti", "Ti", "Ti", "Ti", "Ti", "N", "N", "N", "N", "N", "N", "N", "Ti", "Ti", "Ti", "Ti", "Ti", "Ti", "Ti", "N", "N", "N", "N", "N", "N", "N", "Ti", "Ti", "Ti", "Ti", "Ti", "Ti", "Ti", "N", "N", "N", "N", "N", "N", "N", "Ti", "Ti", "Ti", "Ti", "Ti", "Ti", "Ti", "N", "N", "N", "N", "N", "N", "N"], "positions_A": [[-13.883, -8.394, 18.118], [-12.184, -6.299, 20.683], [-14.007, -8.12, 20.567], [-11.858, -6.347, 18.139], [-13.753, -3.891, 17.375], [-12.093, -1.766, 20.696], [-13.872, -3.35, 20.888], [-12.544, -0.526, 18.181], [-10.016, -8.458, 18.301], [-8.168, -6.319, 20.84], [-10.268, -8.052, 20.695], [-8.229, -6.124, 18.272], [-9.706, -4.173, 18.075], [-8.336, -1.909, 20.919], [-10.216, -3.59, 20.39], [-8.507, -1.104, 18.174], [-6.219, -2.813, 17.863], [-4.644, -1.876, 21.264], [-6.575, -3.539, 21.14], [-4.604, -1.146, 18.898], [-0.004, -0.108, 15.986], [-4.889, 1.468, 15.986], [-2.059, -2.079, 15.994], [-7.091, -0.541, 15.932], [-4.224, -4.11, 15.929], [-9.179, -2.596, 15.974], [-6.503, -5.873, 16.06], [-5.654, -2.335, 16.035], [-2.956, -5.65, 15.868], [-7.77, -4.269, 15.91], [-5.136, -7.656, 15.942], [-6.19, 2.991, 15.852], [-3.468, -0.292, 15.985], [-8.349, 0.984, 15.873], [-4.073, -6.667, 14.586], [-8.871, -5.25, 14.531], [-2.442, 0.65, 14.458], [-7.258, 1.984, 14.495], [-4.557, -1.292, 14.648], [-9.425, -0.018, 14.467], [-6.725, -3.291, 14.541], [-5.902, 0.352, 14.554], [-3.231, -2.974, 14.552], [-8.067, -1.652, 14.54], [-5.392, -4.978, 14.536], [-10.242, -3.643, 14.554], [-3.765, 2.338, 14.549], [-1.088, -1.008, 14.528], [-4.307, -3.967, 13.045], [-9.152, -2.644, 13.045], [-6.46, -5.95, 13.045], [0.0, 0.0, 13.045], [-4.845, 1.322, 13.045], [-2.153, -1.983, 13.045], [-6.998, -0.661, 13.045], [-6.191, 2.975, 12.997], [-3.499, -0.331, 12.997], [-8.344, 0.992, 12.997], [-5.652, -2.314, 12.997], [-2.961, -5.62, 12.997], [-7.806, -4.297, 12.997], [-5.114, -7.603, 12.997], [-4.576, -1.322, 11.51], [-1.884, -4.628, 11.51], [-6.729, -3.306, 11.51], [-4.037, -6.611, 11.51], [-8.882, -5.289, 11.51], [-2.422, 0.661, 11.51], [-7.268, 1.983, 11.51], [-10.228, -3.636, 11.509], [-3.768, 2.314, 11.509], [-1.077, -0.992, 11.509], [-5.922, 0.331, 11.509], [-3.23, -2.975, 11.509], [-8.075, -1.653, 11.509], [-5.383, -4.958, 11.509], [-4.845, 1.322, 9.982], [-2.153, -1.983, 9.982], [-6.998, -0.661, 9.982], [-4.307, -3.967, 9.982], [-9.152, -2.644, 9.982], [-6.46, -5.95, 9.982], [-7.537, 4.628, 9.982], [-2.961, -5.62, 10.01], [-7.806, -4.297, 10.01], [-5.114, -7.603, 10.01], [-6.191, 2.975, 10.01], [-3.499, -0.331, 10.01], [-8.344, 0.992, 10.01], [-5.652, -2.314, 10.01], [-8.882, -5.289, 8.425], [-2.422, 0.661, 8.425], [-7.268, 1.983, 8.425], [-4.576, -1.322, 8.425], [-9.421, 0.0, 8.425], [-6.729, -3.306, 8.425], [-4.037, -6.611, 8.425], [-3.23, -2.975, 8.482], [-8.075, -1.653, 8.482], [-5.383, -4.958, 8.482], [-10.228, -3.636, 8.482], [-3.768, 2.314, 8.482], [-1.077, -0.992, 8.482], [-5.922, 0.331, 8.482], [-9.152, -2.644, 7.156], [-6.46, -5.95, 7.156], [0.0, 0.0, 7.156], [-4.845, 1.322, 7.156], [-2.153, -1.983, 7.156], [-6.998, -0.661, 7.156], [-4.307, -3.967, 7.156], [-3.499, -0.331, 7.034], [-8.344, 0.992, 7.034], [-5.652, -2.314, 7.034], [-2.961, -5.62, 7.034], [-7.806, -4.297, 7.034], [-5.114, -7.603, 7.034], [-6.191, 2.975, 7.034]]}}], "notes_on_the_results": {"notes": ["in the first cell, the atoms of the sheet's two lowest planes lie from 1.43 to 2.95 Å over the contact's top plane, and the barriers are means over places that differ by up to 0.73 eV", "in the second cell, the atoms of the sheet's two lowest planes lie from 1.42 to 2.95 Å over the contact's top plane, and the barriers are means over places that differ by up to 0.73 eV", "a bond in the sheet has changed by over 10%, so the barriers only say where the free sheet's edges would lie"]}, "run_times": ["starting structure from the learned potential PET-MAD, 2 runs (104 to 118 atoms): 91 to 122 s each on 16 vCPUs (AMD EPYC, Intel Xeon).", "r²SCAN+rVV10 relaxation in our DFT code, 2 runs (104 to 118 atoms): 296 to 514 s each on 60 vCPUs (AMD EPYC).", "r²SCAN+rVV10 single point in our DFT code, 2 runs (104 to 118 atoms): 116 to 150 s each on 60 vCPUs (AMD EPYC).", "r²SCAN+rVV10 single points on the whole and its two parts in our DFT code, 2 runs (104 to 118 atoms): 124 to 131 s each on 60 vCPUs (AMD EPYC)."]}